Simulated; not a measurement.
{"formula": "SrWO4", "space_group": "Cmc2_1", "property": "band gap", "method": {"name": "HSE06, without phonons or spin–orbit coupling, but for the values that name the coupling", "program": "dft", "known_error": "In our tests on 25 oxides of early transition metals to which it gave 2 to 4 eV, HSE06 missed the measured gap, mostly an edge of absorption, by 0.4 eV on average, and was usually too wide."}, "notes": ["HSE06's band edges were sought on its k-mesh, at points where the ground state's bands lie at or near their edges, and where its own levels pointed to a narrower gap. So a place that symmetry doesn't fix is usually taken from those bands, and is only rough.", "The change that spin–orbit coupling makes to the gap is from HSE06 made self-consistent with it.", "Coordinates of k are in the reciprocal axes of the conventional cell."], "structure": {"cell": {"a": 3.872, "b": 14.519, "c": 5.753}, "sites": [["Sr", "4a", 0, 0.1593, 0], ["W", "4a", 0, 0.4103, 0.0429], ["O", "4a", 0, 0.0807, 0.5721], ["O", "4a", 0, 0.3069, 0.2346], ["O", "4a", 0, 0.343, 0.7848], ["O", "4a", 0, 0.4747, 0.3837]], "relaxed_in": "r²SCAN", "starting_structure": "a calculated one from the Alexandria database"}, "values": {"band_gap_eV": 3.75, "gap_type": "indirect", "valence_top_at": "near k = (0.5, 0.19, 0.34)", "conduction_bottom_at": "Γ", "least_direct_gap_eV": 4.05, "least_direct_gap_at": "Γ", "band_gap_with_spin_orbit_eV": 3.69, "least_direct_gap_with_spin_orbit_eV": 3.98}, "ground_state": {"method": "r²SCAN", "program": "dft", "energy_above_hull_meV_per_atom": 99, "band_gap_eV": 2.78, "band_gap_with_spin_orbit_eV": 2.72, "magnetic_order": "none"}, "notes_on_the_results": {"notes": ["The remaining notes are on the crystal's structure and ground state.", "The crystal lies 99 meV per atom above another structure of this formula, one from the Materials Project in space group I4_1/a."]}, "run_times": {"this_property": ["HSE06 single point with band energies, 2 runs (12 atoms): 15 s (36 k-points, bands at 1 k-point) and 28 s (72 k-points, bands at 6 k-points) on 16 vCPUs (AMD EPYC).", "HSE06+SOC single point with band energies (12 atoms, 36 k-points, bands at 1 k-point): 2.5 min on 16 vCPUs (AMD EPYC).", "Together these used 52 vCPU-minutes."]}}